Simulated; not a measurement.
{"formula": "Rb3Ce2AcS6", "space_group": "C2/m", "property": "relaxed structure and formation energy", "method": {"name": "r²SCAN+rVV10", "program": "dft", "known_error": "On compounds with a large volume per atom in our tests, it missed measured formation enthalpies by 0.06 eV per atom and volumes by 1.7% on average."}, "notes": ["A learned potential took the relaxation's first steps, and DFT finished it. No distortion of lower symmetry was looked for, except any that an order of spins or orbitals brings, so the crystal may be unstable against one.", "The values with spin–orbit coupling rest on a further run, with no atom moved and the spins started along c. All the others leave it out.", "The hull is built from a list of measured and predicted phases of these elements, in the same method. Most of those were relaxed by a learned potential and then loosely by DFT, which in a few left the potential's cell as it was.", "A label such as Rb1 counts that element's sites, in the structure's order.", "The formation energy is relative to bcc Rb, fcc Ce, fcc Ac and orthorhombic S₈.", "Our list of phases has no other structure of this formula, so none was compared.", "r²SCAN leaves the 4f electron of trivalent Ce at the Fermi level, which can make an insulator a metal. A partly filled 4f shell has several states in r²SCAN, and a calculation can end in one that is up to 0.1 eV per atom above the lowest.", "Actinium has no stable isotope, so this crystal is radioactive.", "r²SCAN+rVV10 can choose the wrong magnetic order, or give one to a crystal that really has none.", "The moment on Ce is the spin alone, without the orbital moment, which opposes the spin and is usually larger."], "caution": "Some of these results are doubtful; see the notes after them.", "structure": {"cell": {"a": 7.461, "b": 12.923, "c": 8.005, "beta": 108.12}, "sites": [["Rb", "2a", 0, 0, 0], ["Rb", "4g", 0, 0.3342, 0], ["Ce", "4h", 0, 0.1668, 0.5], ["Ac", "2d", 0, 0.5, 0.5], ["S", "4i", 0.2237, 0, 0.7016], ["S", "8j", 0.2391, 0.3282, 0.7017]], "relaxed_in": "r²SCAN+rVV10", "before_relaxation": {"source": "a calculated one from the Alexandria database", "space_group": "C2/m", "cell": {"a": 7.491, "b": 12.978, "c": 8.092, "beta": 107.98}, "sites": [["Rb", "2a", 0, 0, 0], ["Rb", "4g", 0, 0.3339, 0], ["Ce", "4h", 0, 0.1667, 0.5], ["Ac", "2d", 0, 0.5, 0.5], ["S", "4i", 0.2219, 0, 0.6982], ["S", "8j", 0.2382, 0.3279, 0.698]]}}, "values": {"formation_energy_eV_per_atom": -2.143, "energy_above_hull_meV_per_atom": 4, "cohesive_energy_eV_per_atom": 4.93, "band_gap_eV": 1.0, "gap_is_direct": true, "least_direct_gap_eV": 1.0, "density_g_per_cm3": 4.33, "volume_Å3_per_atom": 30.57, "magnetic_order": "antiferromagnetic", "kind_of_order_is_decided_in_this_method": false, "net_moment_μB_per_formula_unit": 0.0, "formation_energy_with_spin_orbit_eV_per_atom": -2.141, "band_gap_with_spin_orbit_eV": 0.96, "dimensions_of_bonding": 3, "is_polar": false, "nearest_neighbours_Å": {"Ce–S": 2.89, "Ac–S": 2.99, "Rb–S": 3.31}, "neighbours": {"Rb1": "6 S (2 at 3.31 and 4 at 3.40 Å) [RbS₆ octahedron, angles 78 to 102°]", "Rb2": "6 S (2 at 3.32, 2 at 3.39 and 2 at 3.40 Å) [RbS₆ octahedron, angles 78 to 102°]", "Ce": "6 S at 2.89 Å [CeS₆ octahedron, angles 84 to 94°]", "Ac": "6 S at 2.99 Å [AcS₆ octahedron, angles 84 to 96°]", "S1": "2 Ce at 2.89 Å, 1 Ac at 2.99 Å and 3 Rb (1 at 3.31 and 2 at 3.39 Å)", "S2": "2 Ce at 2.89 Å, 1 Ac at 2.99 Å and 3 Rb (1 at 3.32 and 2 at 3.40 Å)"}, "lowest_mixture_of_other_formulas": [{"formula": "RbCeS2", "space_group": "R-3m", "share_of_atoms": 0.667, "formation_energy_eV_per_atom": -2.128, "structure_is_from": "the Materials Project"}, {"formula": "RbAcS2", "space_group": "R-3m", "share_of_atoms": 0.333, "formation_energy_eV_per_atom": -2.184, "structure_is_by_analogy": true}], "energy_above_that_mixture_meV_per_atom": 4}, "notes_on_the_results": {"notes": ["The lowest orders that were compared lie within 1 meV per magnetic atom of each other, so in this method the crystal would order only below about 10 K, if at all, unless other pairs of spins couple more strongly.", "Through its 6 S, Ce shares edges with 3 Ce and 3 Ac. Through its 6 S, Ac shares edges with 6 Ce. That count leaves out Rb.", "The magnetic order is undecided, since the lowest states are too close to rank with confidence.", "The gap depends on the order: in r²SCAN+rVV10 and on the same k-points, another state, with a net moment of 2.0 μB per formula unit, has a gap that is 0.11 eV narrower.", "The band gap is direct, at the zone-boundary point k = (0, 1, 0). The valence bands are as high at Γ, to within 0.01 eV. Here k is in the reciprocal axes of the conventional cell.", "Beside the open 4f shell of trivalent Ce, the gap in r²SCAN+rVV10 usually opens at the 4f levels, and one of this size was typically a third of HSE06's in our tests."]}, "run_times": {"relaxation_and_ground_state": ["The learned potential PET-MAD, first guess at the structure, which DFT may not use (12 atoms): 14 s on 4 vCPUs (AMD EPYC).", "r²SCAN+rVV10 single point, 5 runs (12 atoms): from 89 s (32 k-points, light settings) to 3.5 min (3×3×3 k-mesh, spin-polarised) on 4 vCPUs (Intel Xeon), summing to 12 min.", "r²SCAN+rVV10 single point, 13 runs (spin-polarised): from 15 s (12 atoms, 42 k-points, light settings) to 86 s (12 atoms, 5×5×5 k-mesh) on 16 vCPUs, summing to 9.3 min.", "r²SCAN+rVV10 relaxation (12 atoms, 60 k-points, spin-polarised, 8 steps): 4.9 min on 16 vCPUs (Intel Xeon).", "r²SCAN+rVV10 single point with band energies, 3 runs (12 atoms, spin-polarised): from 31 s (3×3×3 k-mesh, bands at 10 k-points) to 2.1 min (5×5×5 k-mesh, bands at 77 k-points) on 16 vCPUs (Intel Xeon), summing to 4.0 min.", "r²SCAN+rVV10+SOC single point with band energies (12 atoms, 3×3×3 k-mesh, bands at 10 k-points): 3.3 min on 16 vCPUs (Intel Xeon).", "Together these used 6.6 vCPU-hours."]}}